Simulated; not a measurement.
{"formula": "La2Nb2O5S2", "space_group": "I4/mmm", "property": "orbital make-up of the electronic states", "method": {"name": "r²SCAN, with Löwdin's projections of the states", "program": "our DFT code", "known_error": "In our tests on 61 crystals, our DFT code and VASP agreed within 0.05 eV on a centre and 1 point on a share nine times in ten, but another choice of orbitals often changes a share by 10 to 60% of itself, and typically moves a centre by 0.1 eV, or by 0.3 for an early metal's d and 0.7 for a metal's p."}, "notes": ["Our DFT code projects the states on free atoms' orbitals, made orthogonal by Löwdin's method, and our own script averages over energy, so counts and shares are approximate.", "A shell's centre is the mean energy of the middle 80% of its filled states, over all its element's atoms, and its marks are the means around their 10% and 90% points. Its count includes its share of the bonds, so a formally empty shell has one too.", "What a shell has below the lowest energy that is counted, as in the 2s bands of N, O and F, is left out, so its count can be short.", "Energies are from the Fermi level, and states are counted down to −12 eV. A shell may have gaps between its marks, so its centre is a mean and needn't be a level. Weight in a distant band can pull a mark far out, and the centre too.", "Densities of states are of both spins, and are converged to about 5%, except beside narrow peaks and in dips. Those at the Fermi level are averaged over about 0.1 eV, so beside a steep edge they take in its tail.", "The rest of the states lies in shells that aren't named, such as most elements' outer s, or in no orbital, as between the atoms. Most metals' empty p shells aren't projected on, so their neighbours' counts and shares take in part of that weight.", "The d shell of La is wide enough to take in part of the neighbours' states, so its weight in the filled states and at the Fermi level can be too high.", "The f shell of La is empty in the free atom, so its count is mixed in from other states, and its weight in the filled states and at the Fermi level depends much on the projection.", "The remaining notes are on the crystal's structure and ground state.", "Without a U, r²SCAN can turn an insulating oxide or halide with moments into a metal.", "r²SCAN can give a metal moments that are too large, or that the real one lacks, and can choose the wrong order."], "caution": "The crystal's structure or ground state is in some doubt; see the notes after the results.", "values": {"filled_shells": {"La 5d": {"electrons_per_atom": 1.3, "centre_eV": -5.18, "lower_mark_eV": -6.9, "upper_mark_eV": -3.3}, "La 4f": {"electrons_per_atom": 0.2, "centre_eV": -4.05, "lower_mark_eV": -6.3, "upper_mark_eV": -1.0}, "Nb 4d": {"electrons_per_atom": 2.9, "centre_eV": -5.21, "lower_mark_eV": -7.8, "upper_mark_eV": -0.3}, "O 2p": {"electrons_per_atom": 4.8, "centre_eV": -5.9, "lower_mark_eV": -7.6, "upper_mark_eV": -4.3}, "S 3p": {"electrons_per_atom": 4.7, "centre_eV": -4.08, "lower_mark_eV": -5.7, "upper_mark_eV": -3.2}}, "states_at_the_fermi_level_per_eV_per_atom": 0.19, "mean_states_per_eV_per_atom_in_ranges_from_the_fermi_level": {"−1.5 to 0 eV": 0.12, "−0.3 to 0 eV": 0.21, "0 to 0.3 eV": 0.25, "0 to 1.5 eV": 0.54}, "shares_at_the_fermi_level_percent": {"Nb 4d": 74, "O 2p": 12, "La 5d": 5, "La 4f": 5, "S 3p": 1, "the rest": 3}, "states_at_the_fermi_level_per_eV_per_atom_of_its_element": {"La 5d": 0.054, "La 4f": 0.05, "Nb 4d": 0.79, "O 2p": 0.052, "S 3p": 0.012}}, "structure": {"cell": {"a": 4.068, "c": 22.856}, "sites": [["La", "4e", 0, 0, 0.3351], ["Nb", "4e", 0, 0, 0.0826], ["O", "2a", 0, 0, 0], ["O", "8g", 0, 0.5, 0.0958], ["S", "4e", 0, 0, 0.2016]], "relaxed_in": "r²SCAN", "starting_structure": "a calculated one from the Alexandria database"}, "ground_state": {"method": "r²SCAN", "program": "our DFT code", "energy_above_hull_meV_per_atom": 93, "magnetic_order": "antiferromagnetic", "kind_of_order_is_decided_in_this_method": false}, "notes_on_the_results": {"notes": ["Within 1.5 eV of the Fermi level the density of states, per eV and atom and averaged over about 0.1 eV, is highest (1.02) at the upper end of that range. Unaveraged, it is under 0.002, as in a gap or a very light band, from about −2.75 to −1.30 eV.", "The remaining notes are on the crystal's structure and ground state.", "The magnetic order is undecided, since the lowest states are too close to rank with confidence."]}, "run_times": {"this_property": ["Our DFT code, r²SCAN single point with density of states (22 atoms, 243 k-points, 768-point k-mesh for the density of states, spin-polarised): 62 s on 16 vCPUs (Intel Xeon)."]}}